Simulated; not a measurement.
{"film": "amorphous Ga–Zn oxide (Ga:Zn = 1:2)", "defect": "none", "method": "Plane-wave PAW DFT in VASP 6.6.1, with the potentials In_d, Ga_d_GW, Zn, O and H, at 450 eV, in a periodic amorphous cell of about 72 metal atoms, made self-consistent at the one k-point (¼, ¼, ¼). Each run begins with a rough one in PBEsol, which in a charged cell gives a BRMIX warning, as it starts from neutral atoms. Every run is a single point at a structure that r²SCAN relaxed in our DFT code, in a cell that a learned potential had quenched. r²SCAN and LAK are meta-GGAs, and HSE06 is a screened hybrid. A quadrupole coupling, as NMR sees it, is C_Q = eQV_zz/h, where V_zz is the largest principal value in size of the electric field gradient at the nucleus, with the atoms at rest and no spin. η is that tensor's asymmetry, from 0 to 1, and near 1 the sign of C_Q means little. Q is 2.85783 for ²H, −25.58 for ¹⁷O, 772 for ¹¹⁵In, 107 for ⁷¹Ga and 122 for ⁶⁷Zn, in mb (Pyykkö, Mol. Phys. 116, 1328, 2018), the last good to 8%. The cores are frozen, so their polarisation is left out. Semicore r²SCAN frees the s and p shells under the metals' d shells, with their _sv_GW potentials at 520 eV. In, Ga and Zn count as bonded to O within 2.65, 2.35 and 2.5 Å, and to H within 2.45, 2.2 and 2.25, and H to O within 1.3.", "film's_making": "The film is modelled by 7 cubic, periodic and stoichiometric cells of 156 atoms, with no surface and no hydrogen of their own. A learned potential cooled each from a melt, at 30 K/ps from 1,900 to 700 K, at no pressure. Most compositions were cooled more slowly, but those like this one then tend to crystallise. 1 more of this film's cells was dropped for beginning to crystallise. r²SCAN relaxed the cells to zero pressure, though a cube keeps a shear stress of about 1 GPa, and aged them: it put a vacancy (neutral, and +2) or a proton at each O, or a hydride beside each metal atom, relaxed, undid that and relaxed again, and kept any form that was over 0.04 eV lower with no O–O or metal–metal bond. A wider search can still find lower ones. A sputtered or ALD film isn't made so, and its structure may differ.", "known_errors": "Against PySCF's r²SCAN with all electrons in 11 small molecules, the gradients at In, Ga and Zn were on average 10 to 12% too small with the usual potentials, and 2 to 4% with semicore ones, which free the next s and p shells. With either they were about 4% too small at O, and 3% too large at H. In four cells of amorphous InGaZnO₄, semicore potentials raised In's by 10%, Ga's by 9% and Zn's by 4%. No value here is corrected for that. In five defects' cells with the usual potentials, a cutoff of 600 eV or four k-points moved an element's in r²SCAN by under 1% on average. No larger cell was tried, and no second code has repeated a film.", "lab_check": "Against seven measured couplings of Zn, Ga and O in crystalline oxides and hydroxides, r²SCAN's median miss was 20%, which misses our bar of 15%, LAK's 20% and HSE06's 18%. r²SCAN's were 20 to 26% too small at three Ga, 43% at the one Zn, and up to 17% too large at three O. With semicore potentials, which we tried afterwards, its median miss was 18%. We found none at In or H, or in a film.", "series": "Quadrupole couplings: perfect cells of amorphous Ga–Zn oxide (Ga:Zn = 1:2)", "cell": {"name": "cell 6", "atoms": "Ga24 Zn48 O84", "side_Å": 12.54, "film's_density_g/cm³": 5.14}, "⁷¹Ga": {"columns": "the atom (and its neighbours), its shortest and longest bonds in Å, C_Q in MHz in r²SCAN, LAK, HSE06 and semicore r²SCAN, and η in r²SCAN", "rows": ["0 (4 O) 1.79 1.89 -18.2 -18.3 -19.1 -19.8 0.92", "1 (4 O) 1.81 1.88 12.6 12.6 13.2 13.6 0.93", "2 (4 O) 1.82 1.89 -11.2 -11.1 -11.7 -12.1 0.86", "3 (4 O) 1.79 1.90 -19.5 -19.6 -20.6 -21.4 0.64", "4 (4 O) 1.82 1.95 21.6 21.6 22.4 24.0 0.79", "5 (4 O) 1.82 1.85 10.6 10.7 11.2 11.8 0.96", "6 (4 O) 1.80 1.91 -16.0 -16.1 -16.7 -17.5 0.92", "7 (5 O) 1.86 2.04 -8.2 -8.3 -8.6 -9.2 0.97", "8 (4 O) 1.81 1.90 16.7 16.6 17.4 18.5 0.67", "9 (4 O) 1.79 1.99 28.3 28.5 29.7 30.8 0.45", "10 (4 O) 1.82 1.88 -7.3 -7.3 -7.6 -8.2 0.34", "11 (4 O) 1.83 1.88 -12.5 -12.6 -13.2 -14.1 0.42", "12 (4 O) 1.82 1.92 14.8 14.9 15.5 16.6 0.71", "13 (4 O) 1.84 1.90 17.8 17.9 18.3 19.2 0.66", "14 (4 O) 1.84 1.91 14.6 14.6 15.4 16.2 0.48", "15 (5 O) 1.88 2.02 22.0 22.0 22.8 24.1 0.24", "16 (5 O) 1.83 2.28 28.4 28.7 29.5 30.7 0.90", "17 (4 O) 1.80 1.88 -11.8 -11.8 -12.5 -12.9 0.97", "18 (4 O) 1.83 1.87 14.8 14.8 15.4 16.7 0.05", "19 (4 O) 1.84 1.89 17.0 17.0 17.4 18.2 0.24", "20 (5 O) 1.91 1.99 10.6 10.7 10.9 11.6 0.48", "21 (4 O) 1.81 1.88 15.0 14.9 15.5 16.0 0.88", "22 (4 O) 1.82 1.92 -14.2 -14.2 -14.8 -15.6 0.34", "23 (4 O) 1.83 1.88 12.2 12.3 12.9 13.3 0.90"], "mean_size_of_C_Q_MHz": {"all": {"r²SCAN": 15.7, "LAK": 15.7, "HSE06": 16.3, "semicore r²SCAN": 17.2}, "the 20 with 4 O": {"r²SCAN": 15.3, "LAK": 15.4, "HSE06": 16.0, "semicore r²SCAN": 16.8}, "the 4 with 5 O": {"r²SCAN": 17.3, "LAK": 17.4, "HSE06": 18.0, "semicore r²SCAN": 18.9}}}, "⁶⁷Zn": {"columns": "the atom (and its neighbours), its shortest and longest bonds in Å, C_Q in MHz in r²SCAN, LAK, HSE06 and semicore r²SCAN, and η in r²SCAN", "rows": ["24 (4 O) 1.92 2.03 17.2 17.5 17.8 17.7 0.64", "25 (5 O) 1.94 2.43 15.4 15.8 15.7 16.2 0.87", "26 (4 O) 1.90 2.02 30.5 30.9 30.7 31.2 0.35", "27 (4 O) 1.97 2.00 -13.6 -13.9 -14.1 -14.2 0.61", "28 (4 O) 1.89 2.03 18.7 19.0 18.9 19.4 0.65", "29 (4 O) 1.93 2.08 24.5 25.0 24.9 26.3 0.21", "30 (4 O) 1.90 2.08 23.5 23.9 23.9 23.8 0.29", "31 (4 O) 1.95 2.00 -17.2 -17.5 -18.0 -17.1 0.92", "32 (4 O) 1.94 2.05 20.0 20.6 20.5 20.2 0.50", "33 (3 O) 1.84 1.99 45.1 45.9 45.9 46.1 0.56", "34 (4 O) 1.92 2.06 18.6 18.9 19.0 19.5 0.42", "35 (4 O) 1.88 1.97 15.9 16.2 16.3 15.9 0.57", "36 (4 O) 1.93 2.09 15.7 16.0 16.2 16.1 1.00", "37 (4 O) 1.97 2.14 23.6 24.2 24.2 24.7 0.33", "38 (4 O) 1.96 2.00 -10.8 -10.9 -11.1 -11.6 0.35", "39 (4 O) 1.91 2.06 22.1 22.6 22.6 22.4 0.48", "40 (4 O) 1.86 2.12 -35.5 -35.7 -37.2 -36.3 0.09", "41 (4 O) 1.86 2.04 -23.7 -24.0 -24.8 -24.8 0.89", "42 (3 O) 1.89 1.96 48.2 49.0 48.7 50.3 0.36", "43 (4 O) 1.92 2.10 -12.2 -12.3 -12.5 -12.0 0.82", "44 (4 O) 1.90 2.06 19.8 20.1 20.6 20.2 0.59", "45 (4 O) 1.92 2.10 18.7 18.9 19.1 19.5 0.76", "46 (4 O) 1.92 2.11 -19.3 -19.6 -20.3 -19.2 0.89", "47 (4 O) 1.86 2.30 41.7 42.6 42.4 43.5 0.94", "48 (5 O) 1.98 2.25 11.1 11.4 11.4 11.7 0.36", "49 (4 O) 1.93 2.07 21.1 21.4 21.7 21.3 0.28", "50 (4 O) 1.93 1.99 11.0 11.4 11.1 10.8 0.62", "51 (4 O) 1.91 2.10 18.4 18.7 19.0 19.4 0.82", "52 (4 O) 1.91 2.02 15.6 15.8 16.0 15.7 0.68", "53 (4 O) 1.92 2.09 34.9 35.6 35.3 36.8 0.59", "54 (4 O) 1.94 2.02 28.6 29.0 28.9 29.9 0.44", "55 (4 O) 1.93 1.99 -13.0 -13.2 -13.5 -13.0 0.91", "56 (4 O) 1.92 2.22 26.1 26.5 26.7 27.2 0.83", "57 (5 O) 1.95 2.32 -22.5 -22.9 -23.2 -22.3 0.57", "58 (4 O) 1.88 2.14 26.8 27.2 27.5 27.6 0.53", "59 (4 O) 1.92 2.12 27.2 27.8 27.7 28.2 0.41", "60 (4 O) 1.89 2.04 -20.3 -20.7 -21.4 -21.3 0.60", "61 (4 O) 1.95 2.02 22.0 22.4 22.1 22.6 0.30", "62 (4 O) 1.92 2.02 17.4 18.0 18.1 17.5 0.76", "63 (5 O) 1.95 2.12 -22.0 -22.5 -22.7 -22.6 0.60", "64 (4 O) 1.91 2.08 22.5 22.9 22.8 22.8 0.82", "65 (4 O) 1.90 2.23 37.7 38.3 38.0 39.3 0.39", "66 (4 O) 1.91 2.03 -16.5 16.8 -16.9 -17.0 0.99", "67 (4 O) 1.92 1.98 7.8 7.9 8.1 7.7 0.80", "68 (4 O) 1.87 2.20 -40.0 -40.1 -42.4 -41.8 0.90", "69 (4 O) 1.92 2.05 -15.6 -15.8 -16.0 -16.9 0.56", "70 (4 O) 1.92 1.98 18.3 18.5 18.3 19.8 0.29", "71 (4 O) 1.93 2.01 7.3 7.4 7.5 7.4 0.77"], "mean_size_of_C_Q_MHz": {"all": {"r²SCAN": 22.0, "LAK": 22.4, "HSE06": 22.5, "semicore r²SCAN": 22.7}, "the 42 with 4 O": {"r²SCAN": 21.2, "LAK": 21.6, "HSE06": 21.8, "semicore r²SCAN": 21.9}, "the 4 with 5 O": {"r²SCAN": 17.8, "LAK": 18.2, "HSE06": 18.2, "semicore r²SCAN": 18.2}}}, "¹⁷O": {"columns": "the atom (and its neighbours), its shortest and longest bonds in Å, C_Q in MHz in r²SCAN, LAK, HSE06 and semicore r²SCAN, and η in r²SCAN", "rows": ["72 (Ga2Zn2) 1.88 2.08 -2.21 -2.04 -2.37 -2.23 0.83", "73 (GaZn2) 1.82 1.99 4.33 3.90 4.52 4.34 0.84", "74 (GaZn2) 1.82 1.98 4.99 4.70 5.16 4.99 0.97", "75 (Ga2Zn) 1.84 2.02 4.33 4.03 4.51 4.34 0.51", "76 (GaZn2) 1.79 1.96 5.01 4.68 5.16 5.01 0.81", "77 (Zn4) 1.95 2.01 2.84 2.66 2.93 2.84 0.81", "78 (Zn4) 1.95 2.03 -1.52 -1.44 -1.56 -1.51 0.44", "79 (GaZn3) 1.90 2.10 -2.89 -2.82 -2.97 -2.89 0.79", "80 (Ga2Zn2) 1.92 2.04 1.64 1.56 1.66 1.64 0.15", "81 (Zn4) 1.89 1.97 -1.82 -1.79 -1.83 -1.82 0.71", "82 (Ga2Zn) 1.86 2.03 5.71 5.34 5.91 5.72 0.65", "83 (GaZn3) 1.88 2.04 -2.85 -2.68 -2.99 -2.87 0.45", "84 (GaZn3) 1.85 2.20 -2.82 -2.70 -2.97 -2.83 0.69", "85 (GaZn3) 1.89 2.04 -2.84 -2.78 -2.93 -2.85 0.73", "86 (Ga2Zn2) 1.83 2.43 5.08 4.81 5.25 5.09 0.31", "87 (GaZn2) 1.79 1.93 4.62 4.19 4.80 4.62 0.56", "88 (Ga2Zn) 1.83 2.03 5.97 5.53 6.15 5.98 0.86", "89 (GaZn3) 1.91 2.06 1.61 1.58 -1.68 1.62 0.97", "90 (Ga2Zn) 1.84 1.97 5.71 5.39 5.87 5.72 0.42", "91 (GaZn2) 1.83 2.00 4.86 4.49 5.05 4.86 0.41", "92 (Ga3) 1.84 1.95 5.81 5.49 6.01 5.83 0.28", "93 (GaZn3) 1.88 2.09 1.59 1.53 1.66 1.59 0.70", "94 (Ga2Zn) 1.84 1.93 5.78 5.38 5.97 5.78 0.57", "95 (Ga2Zn) 1.86 2.10 6.22 5.88 6.44 6.24 0.02", "96 (GaZn2) 1.82 1.93 4.71 4.33 4.91 4.71 0.93", "97 (Ga3Zn) 1.88 2.14 -2.55 -2.42 -2.65 -2.55 0.94", "98 (GaZn3) 1.84 2.14 2.45 2.27 2.56 2.46 0.71", "99 (Ga3Zn) 1.87 2.23 3.59 3.38 3.72 3.60 0.68", "100 (GaZn2) 1.83 2.01 3.95 3.64 4.13 3.95 0.69", "101 (GaZn3) 1.90 2.12 -2.77 -2.65 -2.86 -2.77 0.95", "102 (GaZn3) 1.84 2.13 2.19 2.06 2.29 2.18 0.90", "103 (GaZn2) 1.84 1.98 4.32 4.10 4.47 4.32 0.25", "104 (Zn4) 1.90 2.07 1.51 1.48 1.54 1.52 0.53", "105 (Zn4) 1.89 2.10 2.87 2.78 2.92 2.86 0.51", "106 (GaZn2) 1.83 1.90 4.45 4.03 4.64 4.46 0.46", "107 (Ga2Zn) 1.86 1.94 4.96 4.74 5.10 4.97 0.41", "108 (Ga2Zn) 1.82 1.95 4.87 4.48 5.11 4.89 0.79", "109 (GaZn2) 1.82 1.94 4.69 4.35 4.86 4.68 0.71", "110 (GaZn3) 1.87 2.06 3.10 3.02 3.17 3.09 0.69", "111 (GaZn2) 1.80 1.97 4.84 4.47 5.05 4.84 0.51", "112 (GaZn3) 1.87 2.06 -3.68 -3.53 -3.81 -3.68 0.37", "113 (GaZn2) 1.86 2.00 5.01 4.64 5.24 5.00 0.60", "114 (GaZn3) 1.93 2.04 1.37 1.34 1.37 1.36 0.73", "115 (GaZn2) 1.84 1.92 3.80 3.52 3.97 3.81 0.50", "116 (Zn4) 1.95 2.00 -0.87 -0.79 -0.91 -0.86 0.80", "117 (Ga2Zn) 1.85 1.93 2.63 2.46 2.81 2.64 0.36", "118 (GaZn3) 1.87 2.11 2.81 2.66 2.91 2.82 0.61", "119 (GaZn3) 1.85 2.08 -2.16 -1.94 -2.35 -2.18 0.78", "120 (GaZn2) 1.85 1.92 4.60 4.30 4.73 4.59 0.41", "121 (GaZn2) 1.83 1.95 4.37 4.06 4.55 4.37 0.93", "122 (Zn3) 1.86 1.91 4.05 3.69 4.26 4.06 0.16", "123 (Ga2Zn2) 1.84 2.30 2.96 2.75 3.12 2.98 0.80", "124 (GaZn3) 1.92 2.07 -2.15 -2.05 -2.23 -2.16 0.48", "125 (GaZn3) 1.88 2.02 2.14 2.10 2.15 2.14 0.37", "126 (GaZn3) 1.85 2.12 3.19 3.18 3.24 3.18 0.66", "127 (Ga2Zn) 1.82 1.93 5.24 4.90 5.44 5.26 0.38", "128 (GaZn3) 1.90 2.23 -2.31 -2.18 -2.47 -2.33 0.23", "129 (GaZn2) 1.82 2.00 4.64 4.30 4.82 4.64 0.57", "130 (GaZn2) 1.79 1.96 4.87 4.39 5.07 4.87 0.43", "131 (Ga2Zn) 1.86 1.89 4.51 4.10 4.71 4.52 0.38", "132 (Zn4) 1.86 2.08 3.45 3.24 3.60 3.45 0.74", "133 (Zn4) 1.87 2.32 3.86 3.64 3.95 3.85 0.39", "134 (GaZn2) 1.84 2.03 3.97 3.79 4.09 3.96 0.70", "135 (GaZn3) 1.86 2.05 -3.14 -2.99 -3.28 -3.16 0.32", "136 (GaZn3) 1.97 2.00 -1.95 -1.87 -2.03 -1.95 0.51", "137 (Zn4) 1.92 2.07 -1.55 -1.46 -1.60 -1.56 0.90", "138 (GaZn2) 1.84 1.86 3.38 3.08 3.54 3.40 0.78", "139 (GaZn3) 1.88 2.06 -2.03 -1.89 -2.13 -2.03 0.61", "140 (GaZn3) 1.88 2.22 -2.64 -2.56 -2.71 -2.64 0.81", "141 (Ga2Zn) 1.85 2.02 5.09 4.75 5.27 5.10 0.23", "142 (Ga2Zn2) 1.87 2.28 -4.66 -4.45 -4.79 -4.67 0.75", "143 (Ga2Zn2) 1.90 2.05 2.70 2.64 2.74 2.69 0.65", "144 (Zn4) 1.92 2.10 3.73 3.57 3.82 3.72 0.41", "145 (Ga2Zn) 1.85 1.97 4.79 4.52 4.96 4.80 0.70", "146 (Ga2Zn) 1.83 2.03 5.73 5.36 5.91 5.74 0.41", "147 (GaZn2) 1.81 1.96 3.66 3.42 3.81 3.66 0.81", "148 (GaZn2) 1.80 1.95 4.06 3.71 4.25 4.07 0.64", "149 (GaZn3) 1.89 2.11 -2.33 -2.16 -2.47 -2.35 0.38", "150 (GaZn2) 1.88 1.89 3.65 3.44 3.81 3.67 0.94", "151 (GaZn2) 1.81 1.92 5.63 5.24 5.83 5.63 0.39", "152 (Ga2Zn2) 1.85 2.25 -2.58 -2.44 -2.71 -2.59 0.65", "153 (GaZn2) 1.83 1.94 4.53 4.28 4.66 4.54 0.72", "154 (GaZn2) 1.82 1.97 3.79 3.53 3.95 3.80 0.86", "155 (GaZn2) 1.81 1.93 4.21 3.98 4.32 4.20 0.90"], "mean_size_of_C_Q_MHz": {"all": {"r²SCAN": 3.64, "LAK": 3.41, "HSE06": 3.77, "semicore r²SCAN": 3.64}, "the 42 with 3 metals": {"r²SCAN": 4.68, "LAK": 4.35, "HSE06": 4.85, "semicore r²SCAN": 4.68}, "the 42 with 4 metals": {"r²SCAN": 2.6, "LAK": 2.47, "HSE06": 2.69, "semicore r²SCAN": 2.6}}}, "run_times": ["r²SCAN ground state, with core levels and field gradients, in VASP (156 atoms): 522 s on 16 vCPUs (AMD EPYC).", "LAK ground state, with core levels and field gradients, in VASP (156 atoms): 619 s on 16 vCPUs (AMD EPYC).", "HSE06 ground state, with core levels and field gradients, in VASP (156 atoms): 6,066 s on 16 vCPUs (Intel Xeon).", "semicore r²SCAN ground state, with core levels and field gradients, in VASP (156 atoms): 1,721 s on 16 vCPUs (Intel Xeon)."]}